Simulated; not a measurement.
{"formula": "Na2RuO3", "space_group": "C2/c", "property": "phonon spectrum", "method": {"name": "harmonic phonons by finite displacements in r²SCAN", "program": "The DFT code for the forces and phonopy 4.13 for the interpolation, with our own scripts for the force constants and sums", "known_error": "In our tests of r²SCAN on magnetic insulators, mostly with a U, the highest optical frequency at Γ, without any longitudinal shift, was typically 1% from the measured one and at worst 35% (17 crystals), and the entropy, which lacks the spins' part, up to 22% too low (4)."}, "notes": ["The force constants are from frozen waves at 8 distinct wavevectors, on a superlattice that is at least 10 Å across.", "Its magnetic state has less symmetry than its space group, as has any distortion that comes with it, which can split modes, and where it makes two kinds of one named point, the softer is listed.", "The LO–TO splitting is from Born charges and ε∞ found by perturbation theory with PBEsol+U, on the crystal as relaxed in PBEsol+U, with a U of 3.5 eV on Ru, so the longitudinal modes and the highest frequency are less sure than the rest.", "The optical frequencies at Γ are without the shift of the longitudinal modes.", "The sums over the modes are given whether or not the crystal survives to each temperature, and leave out anharmonicity, thermal expansion and the spins' part.", "An instability between the calculated wavevectors could be missed, as could a weak one to a uniform strain.", "The Debye temperature is that of a Debye spectrum with the same mean frequency, and can lie far from the usual one, which rests on the sound waves.", "The dispersion's lines are in the reciprocal axes of the conventional cell, and run from Γ up to the wave that doubles the primitive cell. A point with * is interpolated, which is least sure for the lowest branches, and can make a real mode imaginary. At ζ = 0 the longitudinal modes have their shift for that direction. The moments make some equivalent directions unlike. Each line is only one of those, and its indices don't say which.", "Wavevectors q are in the reciprocal axes of the conventional cell. After ≡ comes the shortest equivalent one.", "The remaining notes are on the crystal's structure and ground state.", "r²SCAN can choose the wrong magnetic order, or give one to a crystal that really has none."], "caution": "The crystal's structure or ground state is in some doubt; see the notes after the results.", "values": {"has_imaginary_modes": false, "highest_frequency_cm-1": 629, "optical_frequencies_at_gamma_cm-1": [75, 78, 122, 130, 134, 153, 167, 173, 174, 182, 201, 210, 212, 213, 213, 220, 228, 229, 243, 246, 246, 250, 250, 271, 274, 278, 285, 297, 298, 300, 302, 305, 309, 366, 370, 373, 376, 381, 390, 390, 401, 410, 413, 427, 430, 432, 434, 437, 437, 441, 444, 446, 449, 450, 460, 467, 472, 473, 478, 492, 493, 511, 519, 519, 542, 544, 590, 592, 593], "highest_longitudinal_frequency_at_gamma_cm-1": 629, "frequencies_at_zone_boundary_cm-1": {"q = (0, 0, 1/2)": [48, 49, 51, 52, 87, 87, 128, 135, 156, 166, 175, 182, 194, 197, 203, 204, 217, 219, 220, 225, 230, 241, 246, 249, 251, 254, 274, 277, 291, 295, 296, 301, 301, 303, 304, 311, 368, 371, 375, 377, 382, 383, 392, 399, 405, 414, 430, 431, 433, 436, 438, 438, 445, 446, 447, 448, 455, 456, 470, 474, 478, 479, 492, 492, 519, 520, 540, 545, 590, 591, 593, 594], "q = (1/2, 1/2, 0)": [107, 120, 121, 133, 136, 140, 146, 147, 153, 162, 163, 176, 185, 192, 194, 197, 201, 202, 207, 213, 215, 215, 218, 221, 235, 240, 246, 257, 259, 260, 279, 279, 288, 299, 318, 324, 367, 368, 372, 377, 385, 387, 396, 398, 409, 411, 418, 419, 424, 432, 439, 441, 450, 454, 456, 459, 467, 470, 473, 478, 483, 490, 506, 507, 517, 524, 535, 565, 567, 568, 577, 578], "q = (1, 0, 0) ≡ (0, 1, 0)": [110, 118, 120, 132, 138, 139, 143, 145, 162, 166, 169, 174, 187, 191, 193, 195, 195, 200, 205, 206, 209, 216, 222, 223, 239, 248, 248, 255, 256, 265, 270, 283, 285, 303, 311, 327, 363, 368, 373, 376, 378, 391, 394, 402, 409, 414, 416, 423, 428, 429, 437, 441, 451, 452, 454, 460, 467, 468, 474, 483, 485, 489, 501, 506, 513, 518, 550, 562, 566, 570, 576, 577], "q = (1/2, 1/2, 1/2)": [112, 114, 125, 126, 139, 141, 143, 146, 154, 163, 163, 174, 183, 191, 194, 200, 200, 203, 208, 210, 213, 217, 224, 226, 234, 237, 249, 252, 256, 261, 276, 288, 291, 295, 313, 325, 366, 366, 373, 379, 379, 393, 395, 402, 411, 414, 418, 419, 420, 430, 438, 443, 452, 453, 454, 460, 467, 469, 478, 479, 481, 491, 492, 508, 519, 525, 545, 553, 570, 574, 574, 578], "q = (1, 0, 1/2) ≡ (0, 1, 1/2)": [114, 117, 124, 125, 136, 138, 142, 143, 162, 168, 171, 176, 186, 189, 191, 196, 203, 203, 210, 210, 211, 213, 218, 221, 236, 237, 248, 249, 262, 266, 275, 279, 294, 294, 318, 321, 366, 369, 373, 374, 383, 386, 399, 399, 408, 413, 418, 422, 428, 429, 438, 440, 450, 452, 457, 459, 467, 469, 475, 478, 486, 490, 492, 510, 520, 521, 550, 551, 570, 571, 574, 579]}, "dispersion_cm-1": {"(ζ, 0, 0)": {"ζ = 0": [0, 0, 0, 75, 78, 123, 130, 134, 154, 171, 174, 175, 183, 201, 210, 212, 213, 213, 221, 228, 229, 243, 246, 246, 250, 250, 271, 274, 279, 286, 297, 298, 300, 303, 305, 309, 366, 370, 373, 376, 381, 390, 392, 403, 410, 413, 429, 431, 432, 434, 437, 437, 441, 444, 448, 449, 460, 462, 468, 472, 478, 492, 493, 506, 519, 519, 542, 544, 590, 592, 593, 607], "ζ = 1/2*": [103, 109, 120, 128, 137, 143, 148, 152, 160, 162, 165, 172, 177, 179, 181, 184, 200, 204, 206, 209, 213, 225, 231, 233, 236, 240, 242, 261, 262, 267, 283, 289, 290, 298, 308, 317, 367, 369, 371, 377, 379, 380, 390, 392, 400, 407, 414, 415, 429, 431, 439, 442, 447, 453, 462, 471, 474, 478, 479, 483, 487, 495, 501, 515, 528, 535, 544, 554, 561, 570, 570, 583], "ζ = 1": [110, 118, 120, 132, 138, 139, 143, 145, 162, 166, 169, 174, 187, 191, 193, 195, 195, 200, 205, 206, 209, 216, 222, 223, 239, 248, 248, 255, 256, 265, 270, 283, 285, 303, 311, 327, 363, 368, 373, 376, 378, 391, 394, 402, 409, 414, 416, 423, 428, 429, 437, 441, 451, 452, 454, 460, 467, 468, 474, 483, 485, 489, 501, 506, 513, 518, 550, 562, 566, 570, 576, 577]}, "(0, ζ, 0)": {"ζ = 0": [0, 0, 0, 75, 78, 122, 130, 138, 156, 168, 173, 174, 183, 201, 210, 212, 213, 214, 220, 228, 229, 243, 246, 246, 250, 250, 271, 274, 278, 285, 297, 298, 300, 303, 305, 310, 366, 371, 373, 376, 381, 390, 390, 405, 410, 413, 429, 432, 433, 435, 437, 438, 441, 444, 447, 449, 459, 467, 468, 472, 478, 492, 493, 498, 519, 519, 542, 544, 590, 592, 593, 619], "ζ = 1/2*": [54, 71, 97, 118, 121, 128, 140, 148, 155, 160, 169, 177, 178, 186, 190, 197, 203, 206, 208, 226, 232, 233, 240, 244, 247, 252, 255, 257, 262, 271, 276, 279, 297, 302, 315, 321, 367, 369, 372, 377, 380, 391, 401, 405, 411, 412, 423, 427, 428, 436, 438, 444, 446, 449, 455, 459, 465, 467, 469, 476, 482, 489, 493, 507, 513, 530, 543, 548, 556, 581, 598, 600], "ζ = 1": [110, 118, 120, 132, 138, 139, 143, 145, 162, 166, 169, 174, 187, 191, 193, 195, 195, 200, 205, 206, 209, 216, 222, 223, 239, 248, 248, 255, 256, 265, 270, 283, 285, 303, 311, 327, 363, 368, 373, 376, 378, 391, 394, 402, 409, 414, 416, 423, 428, 429, 437, 441, 451, 452, 454, 460, 467, 468, 474, 483, 485, 489, 501, 506, 513, 518, 550, 562, 566, 570, 576, 577]}, "(0, 0, ζ)": {"ζ = 0": [0, 0, 0, 75, 78, 123, 130, 134, 153, 167, 174, 183, 192, 201, 210, 212, 213, 213, 220, 228, 229, 243, 246, 248, 250, 250, 271, 274, 279, 297, 297, 300, 302, 305, 306, 320, 366, 371, 373, 376, 381, 390, 390, 401, 410, 413, 429, 432, 433, 434, 437, 437, 441, 444, 447, 449, 450, 464, 472, 473, 478, 480, 492, 493, 519, 519, 542, 544, 582, 590, 592, 593], "ζ = 1/4*": [25, 27, 46, 67, 71, 118, 126, 135, 154, 167, 175, 182, 192, 202, 203, 207, 216, 218, 219, 227, 230, 242, 246, 249, 250, 253, 273, 276, 282, 296, 297, 300, 302, 304, 305, 316, 367, 371, 374, 376, 381, 387, 394, 398, 408, 413, 430, 432, 433, 435, 438, 438, 442, 445, 448, 448, 451, 461, 471, 474, 478, 480, 492, 493, 519, 519, 540, 545, 586, 590, 591, 596], "ζ = 1/2": [48, 49, 51, 52, 87, 87, 128, 135, 156, 166, 175, 182, 194, 197, 203, 204, 217, 219, 220, 225, 230, 241, 246, 249, 251, 254, 274, 277, 291, 295, 296, 301, 301, 303, 304, 311, 368, 371, 375, 377, 382, 383, 392, 399, 405, 414, 430, 431, 433, 436, 438, 438, 445, 446, 447, 448, 455, 456, 470, 474, 478, 479, 492, 492, 519, 520, 540, 545, 590, 591, 593, 594]}}, "density_of_states": {"bin_width_cm-1": 40, "percent_of_modes": [0, 1, 3, 8, 11, 10, 10, 6, 1, 11, 11, 11, 7, 5, 5, 0]}, "mean_frequency_cm-1": 334, "mean_frequency_by_element_cm-1": {"Na": 233, "Ru": 243, "O": 431}, "debye_temperature_of_the_mean_frequency_K": 640, "widest_gap_cm-1": 26, "branch_groups": [{"branches": 36, "range_cm-1": [0, 333], "kinetic_energy_percent": {"Na": 61, "Ru": 27, "O": 12}}, {"branches": 36, "range_cm-1": [359, 629], "kinetic_energy_percent": {"O": 88}}], "zero_point_energy_meV_per_atom": 62.0, "vibrational_free_energy_meV_per_atom": {"50 K": 62, "100 K": 61, "200 K": 53, "298 K": 38, "600 K": -47, "1000 K": -216}, "vibrational_entropy_J_per_K_mol_atoms": {"50 K": 0.7, "100 K": 3.7, "200 K": 11.6, "298 K": 18.7, "600 K": 34.1, "1000 K": 46.3}, "isochoric_heat_capacity_J_per_K_mol_atoms": {"50 K": 1.9, "100 K": 7.3, "200 K": 15.7, "298 K": 19.8, "600 K": 23.5, "1000 K": 24.4}, "isochoric_specific_heat_at_298_K_J_per_g_K": 0.609, "mean_on_site_force_constant_N_per_m": {"Na": 82, "Ru": 455, "O": 186}, "rms_displacement_along_one_axis_at_298_K_Å": {"Na": 0.095, "Ru": 0.058, "O": 0.075}, "rms_displacement_along_one_axis_at_0_K_Å": {"Na": 0.06, "Ru": 0.031, "O": 0.053}, "rms_displacement_by_axis_at_298_K_Å": {"Na": {"a": 0.095, "b": 0.098, "c": 0.094}, "Ru": {"a": 0.057, "b": 0.056, "c": 0.062}, "O": {"a": 0.074, "b": 0.074, "c": 0.075}}}, "structure": {"cell": {"a": 5.424, "b": 9.311, "c": 10.711, "beta": 99.79}, "sites": [["Na", "4c", 0.25, 0.25, 0], ["Na", "4e", 0, 0.5854, 0.25], ["Na", "8f", 0.2386, 0.4201, 0.5012], ["Ru", "4e", 0, 0.2525, 0.25], ["Ru", "4e", 0, 0.9173, 0.25], ["O", "8f", 0.0979, 0.0852, 0.1473], ["O", "8f", 0.1438, 0.4004, 0.146], ["O", "8f", 0.1446, 0.2295, 0.6466]], "relaxed_in": "r²SCAN", "starting_structure": "a measured one from the Crystallography Open Database"}, "ground_state": {"method": "r²SCAN", "program": "dft", "energy_above_hull_meV_per_atom": 0, "magnetic_order": "antiferromagnetic"}, "notes_on_the_results": {"notes": ["The zone's boundary is listed only where a wave doubles the cell. The softest mode there has 56% of its kinetic energy on Ru, 24% on O and 20% on Na. Na moves furthest.", "The forces are those of its calculated antiferromagnetic order at 0 K.", "The remaining notes are on the crystal's structure and ground state.", "In its magnetic order, a distortion strains the crystal by up to 0.8% and shifts atoms by up to 0.05 Å, which is averaged out in the structure that is given.", "Without a U, the gap in r²SCAN of a compound with moments on an open d shell can be several times too narrow.", "The ground state leaves out spin–orbit coupling, which is strong on Ru, and can change or remove the moments, and with them the order and any gap."]}, "run_times": {"this_property": ["r²SCAN single point, 342 runs (spin-polarised): from 1.9 min (48 atoms, 128 k-points) to 26 min (96 atoms, 64 k-points) on 16 vCPUs, summing to 34 h.", "PBEsol+U single point, 3 runs (48 atoms, spin-polarised): from 11 s (20 k-points) to 40 s (72 k-points) on 16 vCPUs, summing to 72 s.", "PBEsol+U search for the lowest filling of the orbitals (48 atoms, 6 k-points, spin-polarised, light settings): 7.1 min on 4 vCPUs (AMD EPYC).", "PBEsol+U relaxation (48 atoms, 20 k-points, spin-polarised, 8 steps): 29 s on 16 vCPUs (AMD EPYC).", "PBEsol+U single point with band energies, 2 runs (48 atoms, 72 k-points, spin-polarised): 63 s (bands at 81 k-points) and 1.7 min (bands at 61 k-points) on 16 vCPUs (AMD EPYC).", "PBEsol+U DFPT permittivity and Born charges with their ground state (48 atoms, 36 k-points, further k-points of its own for the field's response, spin-polarised): 2.8 min on 16 vCPUs (AMD EPYC).", "phonopy, phonon spectrum and thermal properties from given force constants (24 atoms): 13 s on 4 vCPUs (AMD EPYC).", "phonopy, phonon density of states from given force constants (24 atoms): 6 s on 4 vCPUs (AMD EPYC).", "phonopy, phonon dispersion from given force constants (24 atoms): 1 s on 4 vCPUs (AMD EPYC).", "Together these used 543 vCPU-hours."]}}